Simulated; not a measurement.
{"property": "capture of carriers at a defect's level", "host": "Hf₀.₅Zr₀.₅O₂ in hafnia's polar orthorhombic form, with Hf and Zr in alternate (001) planes", "formula": "HfZrO4", "space_group": "Pc", "defect": "Ta on a site of Hf next to an interstitial O", "symbol": "Ta_Hf–O_i", "level": "(+1/0)", "method": "Every value is calculated by DFT, and not measured, in our plane-wave PAW DFT code. Each is under its method's name: the screened hybrid HSE06; DD-r²SCAN, which is r²SCAN with a share of 1/ε∞ = 0.205 of unscreened exact exchange; the middle-range hybrid HISS; or plain r²SCAN, whose gap is too narrow. The cell has 144 sites, on r²SCAN's lattice, with one mean-value k-point and smooth cutoffs centred on 510 eV (HSE06 and HISS) and 540 eV (DD-r²SCAN and r²SCAN). Each charge's start came from a search of many sites, shapes and spins in r²SCAN and HSE06, on an earlier build. HSE06 relaxed those starts. To find two states that a downhill path joins, one charge's structure is then given the other charge and relaxed. Each method relaxed both states at those spins, and followed each along the line through the minima, with closed shells kept unpolarised. Lower electronic states were searched for at both minima's structures, and not at the other points. The points take a looser SCF tolerance than the default, which moved a test's energy by under 0.2 meV. Where the carrier leaves its orbital on the defect, the difference of the two curves is extended as a straight line. Levels have Kumagai and Oba's correction (Phys. Rev. B 89, 195205), and count from that method's own band edges. The ions beyond the cell are added, as a second vibration that a point charge displaces, to the relaxation energies, Huang–Rhys factors, light, barriers and cross-sections. Cross-sections follow Alkauskas, Yan and Van de Walle (Phys. Rev. B 90, 075202), on each method's anharmonic curves. All take HSE06's electron–phonon coupling with the bands within 26 meV of the edge, uncorrected for the cell's charge, and a point charge's Sommerfeld factor at HSE06's harmonic mean mass. That analysis is by our own code. There is no spin–orbit coupling, dispersion term, vibrational entropy or narrowing of the gap by vibrations.", "lab_check": {"result": "This kind missed most of the marks that were set before it was compared with measurements. Only its levels passed. The figures are HSE06's, mostly for Si, Ge and GaN, and no gate oxide or silicon nitride was checked.", "levels": "Passed in HSE06 and DD-r²SCAN, and missed in the other two. 55 of 57 were found, and missed by 0.13 eV on average (10% of the gap), and by up to 0.67. DD-r²SCAN's missed by 0.13, HISS's by 0.18 and r²SCAN's by 0.28. Differences within a host missed by 0.14 eV, which is 90% of their mean size, though those over 0.2 eV had the right sign in 93% of pairs. The only three in oxides (Ga₂O₃ and ZnO) were all about 0.4 eV too shallow (34 to 71% of their depth). HSE06's gaps of GaN and AlN are 8% too narrow, and the other hybrids' 5 to 16% too wide. Oxides' gaps may be further off.", "relaxation_energies": "Missed. 20 were too large by 0.17 eV on average (53% of the measured mean), as an offset and not a factor, and the other hybrids' were larger still. In GaN about 0.07 eV of that comes from how the measured ones are defined. Changes within a host were good to 28%, and those over 0.1 eV had the right sign in 96% of pairs. Ten phonon energies were 37% too low, largely as they leave out the ions beyond the cell.", "light": "Missed. All 16 energies were too low, by 0.45 eV on average (17%; DD-r²SCAN's missed by 12% and HISS's by 11%) and by up to 1.3 in ZnO, though changes over 0.2 eV within a host all had the right sign. Ten widths in GaN were within 11% on average, but their order was unreliable.", "cross_sections": "Missed badly. 30 of 44 got a value. The 16 that release under three times their relaxation energy were off by a median factor of 10, and by up to 10⁵. The other 14 were off by a median factor of about 6,000, and by up to 10¹⁰ or more, nearly all too low, as were all 7 at attractive centres.", "barriers": "Missed. The cross-sections' own had a value for only 11, which missed by 0.02 eV on average, or as much as their size. Of the 16 classical barriers on the curves, 8 were under 0.1 eV, and the rest were 0.12 to 2.3 eV. So a high barrier or a small cross-section here doesn't show that the real capture is slow."}, "known_error": "A random sample, of 69 levels of 25 defects, was repeated in HSE06 in a cell about twice as large, at one k-point. In gaps over 2 eV the levels moved by 0.3% of the gap on average, the relaxation energies by 1.5% of their mean and the barriers by 5% of theirs. In narrower gaps those were 1.3%, 7% and 27%, the last mostly in a few cases. Cross-sections typically moved under twofold, but at worst by over 10⁵ (in Ge). By the later, fuller set of those repeats, about one in nine distances between the minima, and one in seven Huang–Rhys factors, moved by 10% or more. Searching 26 crossings in all coordinates changed their barriers by about 20% of their mean, and lowered 5 by over 0.1 eV. In a small cell, VASP's HSE06 repeated 172 sums of the two relaxation energies to 0.3% of their mean in the wider gaps, and to 0.5% in the narrower. In one more it ended in another electronic state, and was 55% higher. A barrier that rests on an extended curve is rough. Searching 61 defects again, with three times the random moves, found a lower state at 7 of their 183 stable charges (4%).", "definitions": "Q is the mass-weighted distance along the straight line from the higher charge's minimum (x = 0) to the lower's (x = 1). A charge's relaxation energy is its energy at the other's structure above its own minimum. Its phonon energy is from the cell's curvature along Q about that minimum, and its Huang–Rhys factor counts the phonons in its relaxation. A barrier on the curves is the least classical energy at which the two states meet, with the carrier at its band's edge. Tunnelling or a crossing off the line can make a real activation energy far lower, and a repulsive centre's field adds to it. Marcus's is (released − λ)²/4λ, for the mean relaxation energy λ, where the two are within twofold. A capture is inverted if it releases more than the final charge's relaxation energy. Light's energies are vertical ones, between the level and that band's edge. They're given where they lie in the gap and both charges keep the carrier on the defect, and don't show that it glows. A width is at half height, for a Gaussian. It takes one vibration along the line for all those in the cell, and so is narrower than they would give wherever soft and stiff ones both take part. A cross-section is for direct capture by many phonons alone, into one final structure, and is the coefficient over √(3kT/m), with the density-of-states mass. It leaves out capture through excited or hydrogen-like states, other vibrations, Auger capture and light, so a real one can be far larger. The carrier is taken to be in its band, though many oxides trap holes by themselves. A host's atom between the sites, with an empty site beside it, has sometimes just swung aside by about 1 Å, with its bonds whole. A small v is a vacancy.", "notes_with_values_in_HSE06_unless_they_name_another_method": ["In this host HSE06 traps a hole with no defect, about 0.35 eV from its band's edge. So a defect binds one only by as much as its level is deeper than that.", "Some of these results are doubtful; see the notes after them."], "band_gap_eV": {"HSE06": 5.62, "DD-r²SCAN": 6.33, "HISS": 6.49, "r²SCAN": 4.47}, "level_above_valence_band_eV": {"HSE06": 2.61, "DD-r²SCAN": 2.8, "HISS": 3.23, "r²SCAN": 1.6}, "distance_between_the_minima_u½Å": {"HSE06": 5.51, "DD-r²SCAN": 5.6, "HISS": 5.61, "r²SCAN": 5.41}, "longest_move_of_an_atom_Å": {"HSE06": 0.49, "DD-r²SCAN": 0.49, "HISS": 0.5, "r²SCAN": 0.47}, "part_of_each_relaxation_energy_from_ions_beyond_the_cell_eV": 0.29, "states": [{"charge": 1, "net_spin_μB": 0, "structure_in_HSE06": "One Ta lies on a 7-fold site of Hf, with 8 O at 2.00 to 2.34 Å. One O lies 0.85 Å from a 3-fold site of O, with 1 O at 1.42 Å, 1 Ta at 2.13 Å and 2 Zr at 2.14 to 2.68 Å. Those two atoms are 2.13 Å apart. Of the host's other atoms, these have drawn together: O–Zr from 3.45 to 2.88 Å. Of the host's other atoms, these have drawn apart: Zr–O from 2.16 to 3.02 Å.", "relaxation_energy_eV": {"HSE06": 2.88, "DD-r²SCAN": 2.94, "HISS": 3.47, "r²SCAN": 2.09}, "phonon_energy_meV": {"HSE06": 37, "DD-r²SCAN": 37, "HISS": 40, "r²SCAN": 35}, "Huang_Rhys_factor": {"HSE06": 74.0, "DD-r²SCAN": 76.0, "HISS": 84.0, "r²SCAN": 56.0}}, {"charge": 0, "net_spin_μB": 1, "structure_in_HSE06": "One O lies between the sites, with 1 Ta at 1.97 Å, 4 O at 1.99 to 2.59 Å, 1 Hf at 2.13 Å and 1 Zr at 2.41 Å. One Ta lies on a 7-fold site of Hf, with 7 O at 1.97 to 2.14 Å. One O lies between the sites, with 4 O at 1.99 to 2.47 Å, 1 Ta at 2.03 Å and 2 Zr at 2.19 to 2.48 Å. A 3-fold site of O is empty, 1.01 Å from the O, 2.05 Å from the Ta and 1.08 Å from the O.", "relaxation_energy_eV": {"HSE06": 2.69, "DD-r²SCAN": 2.85, "HISS": 2.67, "r²SCAN": 2.8}, "phonon_energy_meV": {"HSE06": 29, "DD-r²SCAN": 29, "HISS": 29, "r²SCAN": 27}, "Huang_Rhys_factor": {"HSE06": 87.0, "DD-r²SCAN": 93.0, "HISS": 85.0, "r²SCAN": 95.0}}], "electron_capture": {"reaction": "Ta_Hf–O_i(+1) + e⁻ → Ta_Hf–O_i(0)", "centre": "attractive", "energy_released_eV": {"HSE06": 3.01, "DD-r²SCAN": 3.53, "HISS": 3.26, "r²SCAN": 2.86}, "barrier_rests_on_an_extended_curve_in": "HSE06, DD-r²SCAN, HISS and r²SCAN", "barrier_on_the_curves_eV": {"HSE06": 0.07, "DD-r²SCAN": 0.01, "r²SCAN": 0.03}, "Marcus's_barrier_eV": {"HSE06": 0.0, "DD-r²SCAN": 0.03, "HISS": 0.0, "r²SCAN": 0.02}, "emitted_light_eV": {"HSE06": 0.32, "DD-r²SCAN": 0.67, "HISS": 0.59, "r²SCAN": 0.06}, "doubts_on_the_cross_section": "A value over 2.4e-14 cm² passes what s-wave scattering allows at 300 K, so it only shows that the capture is very fast.", "direct_multiphonon_cross_section_at_300_K_cm²": {"HSE06": 1.5e-14, "DD-r²SCAN": 1.8e-13, "HISS": 5.7e-15, "r²SCAN": 6.8e-14}, "its_range_among_the_hybrids_in_decades": 1.5, "in_HSE06": {"coupling_eV_per_u½Å": 0.022, "coupling_taken_at": "Ta_Hf–O_i(0)", "Sommerfeld_factor_at_300_K": 9.2, "coefficient_at_300_K_cm³_per_s": 1.3e-07, "cross_section_cm²": {"150 K": 1.2e-14, "450 K": 1.7e-14}, "its_activation_energy_near_300_K_eV": 0.01}}, "hole_capture": {"reaction": "Ta_Hf–O_i(0) + h⁺ → Ta_Hf–O_i(+1)", "centre": "neutral", "energy_released_eV": {"HSE06": 2.61, "DD-r²SCAN": 2.8, "HISS": 3.23, "r²SCAN": 1.6}, "barrier_on_the_curves_eV": {"HSE06": 0.01, "DD-r²SCAN": 0.0, "HISS": 0.01, "r²SCAN": 0.08}, "Marcus's_barrier_eV": {"HSE06": 0.0, "DD-r²SCAN": 0.0, "HISS": 0.0, "r²SCAN": 0.07}, "absorbed_light_that_frees_the_carrier_eV": {"HSE06": 5.3, "DD-r²SCAN": 5.66, "HISS": 5.9, "r²SCAN": 4.41}, "no_cross_section": "No usable electron–phonon coupling was obtained."}, "agreement_between_methods": {"the_level_lies": {"in the gap's lower half": "HSE06, DD-r²SCAN, HISS and r²SCAN"}, "the_lower_barrier_on_the_curves_is": {"the hole's": "HSE06 and HISS", "neither, within 0.05 eV or both too high": "DD-r²SCAN and r²SCAN"}, "the_electron's_capture_is": {"inverted": "HSE06, DD-r²SCAN, HISS and r²SCAN"}, "the_hole's_capture_is": {"not inverted": "HSE06, DD-r²SCAN, HISS and r²SCAN"}, "range_of_λ_among_the_hybrids_as_percent_of_its_mean": 10}, "atoms_in_HSE06": {"orbital_that_takes_the_carrier": "By Löwdin's projections at x = 0.4 and one k-point, which can make like atoms differ, it has 41% on O1 (mostly p), 36% on O2 (mostly p) and 5% on Zr4 (mostly d), and 1% on the half of the atoms that is furthest from the defect.", "bonds_and_near_distances_that_change_most_Å_from_+1_to_0": ["O2–O1 1.415 → 1.993", "O8–Ta1 2.338 → 2.899", "O2–Zr4 2.880 → 2.413", "Zr2–O1 2.677 → 2.476", "O8–Zr3 2.232 → 2.101", "O8–Zr2 2.156 → 2.032"], "columns": "atom | place at x = 0, in Å from the defect's middle | move to x = 1, in Å | moments at x = 0 and 1, in μB | Bader charges likewise", "nearest_atoms": ["O1 | -0.41 -0.65 -0.74 | -0.07 0.27 -0.09 | 0.00 0.56 | -0.69 -0.95", "Ta1 | 0.41 0.65 0.74 | 0.03 -0.25 0.06 | 0.00 -0.01 | 3.10 3.11", "O2 | -0.63 -1.05 0.60 | 0.21 -0.32 0.30 | 0.00 0.33 | -0.70 -1.10", "O3 | -0.98 1.52 1.91 | 0.00 -0.07 -0.13 | 0.00 0.00 | -1.35 -1.37", "O4 | 1.33 1.87 -0.60 | -0.08 -0.08 0.02 | 0.00 0.01 | -1.36 -1.37", "O5 | 2.02 -0.41 0.06 | 0.05 -0.06 -0.03 | 0.00 0.00 | -1.34 -1.35", "O6 | 1.57 1.89 1.87 | 0.03 -0.06 0.02 | 0.00 0.00 | -1.36 -1.37", "O7 | 0.83 -0.38 2.50 | 0.06 -0.01 0.12 | 0.00 0.01 | -1.33 -1.32", "Zr1 | 0.04 -2.24 -2.09 | -0.02 0.10 0.07 | 0.00 0.00 | 2.73 2.74", "O8 | -1.28 1.61 -0.56 | -0.23 0.24 -0.21 | 0.00 0.01 | -1.35 -1.32", "O9 | 0.94 -0.55 -2.76 | 0.03 0.00 -0.05 | 0.00 0.03 | -1.35 -1.34", "O10 | -1.76 -1.17 -2.77 | -0.01 0.01 0.00 | 0.00 0.01 | -1.35 -1.35", "Zr2 | -2.56 0.47 -1.87 | 0.00 0.01 0.02 | 0.00 0.01 | 2.75 2.75", "Zr3 | -0.03 2.91 -1.88 | -0.01 -0.01 0.02 | 0.00 0.00 | 2.75 2.75", "Zr4 | -0.04 -2.16 3.19 | -0.03 -0.02 -0.04 | 0.00 0.02 | 2.75 2.75"]}, "curves_in_HSE06": {"columns": "x | Q in u½Å | the cell's energy in eV above its own minimum, of Ta_Hf–O_i(+1) | of Ta_Hf–O_i(0). Brackets mark a point that the curve leaves out, as one charge's electrons are changing their state there or before it, and a dash one that wasn't obtained.", "points": ["-0.65 | -3.56 | 2.594 | (5.337)", "-0.48 | -2.67 | 1.410 | (4.093)", "-0.33 | -1.81 | 0.619 | (3.220)", "-0.18 | -1.00 | 0.179 | (2.695)", "0.00 | 0.00 | 0.000 | (2.401)", "0.20 | 1.10 | 0.179 | (2.293)", "0.40 | 2.20 | 0.636 | 1.335", "0.60 | 3.31 | 1.257 | 0.561", "0.80 | 4.41 | 1.937 | 0.130", "1.00 | 5.51 | 2.592 | 0.000", "1.20 | 6.63 | 3.182 | 0.116", "1.47 | 8.10 | (3.858) | 0.560", "1.77 | 9.76 | (4.654) | 1.403", "2.06 | 11.33 | – | 2.692"]}, "host_crystal": {"primitive_cell_Å": ["0.0000 5.0511 0.0000", "-0.0077 0.0000 5.0781", "5.2654 0.0000 -0.0080"], "supercell_matrix": [[-2, 1, -1], [1, -2, -1], [-1, -2, 1]], "nearest_image_Å": 12.5, "means_over_directions_in_r²SCAN": {"optical_permittivity": 4.88, "static_permittivity": 23.6, "mean_longitudinal_optical_phonon_meV": 83}, "masses_of_one_band_and_valley_in_HSE06": {"electron": {"density_of_states": 1.8, "harmonic_mean": 1.8}, "hole": {"density_of_states": 2.5, "harmonic_mean": 1.7}}}, "notes_on_the_results": {"notes_with_values_in_HSE06_unless_they_name_another_method": ["This Ta_Hf–O_i(+1) lies 0.13 eV above the lowest that was found at that charge, and so is metastable. The level between the two charges' lowest states is at 2.74 eV from the valence band's edge.", "At the other charge's structure Ta_Hf–O_i(+1) has a lower electronic state than the one whose values are given: by 0.18 eV in HSE06 (net spin 0 μB), 0.32 eV in DD-r²SCAN (net spin 0 μB), 0.43 eV in HISS (net spin 0 μB) and 0.10 eV in r²SCAN (net spin 2 μB).", "Ta_Hf–O_i(0) is never the lowest charge (a negative U), by at least 0.59 eV: +1 and -1 are equal at 2.15 eV from the valence band's edge.", "In HSE06, DD-r²SCAN, HISS and r²SCAN the carrier changes its orbital on the defect between the minima. The curves keep to one orbital, so barriers beyond that change are less sure."]}, "run_times": ["HSE06 relaxation and search for lower electronic states in our DFT code, 4 runs (145 atoms): 28 to 53 s each on one H100.", "HSE06 in our DFT code: both charges' relaxations, the points of both curves, and the searches for lower electronic states (145 atoms): 249 s on one H100.", "HSE06 relaxation of the perfect supercell, and band edges in the primitive cell, in our DFT code (144 atoms): 24 s on one H200.", "HSE06 electron–phonon couplings with the band edges in our DFT code (145 atoms): 135 s on one H100.", "DD-r²SCAN in our DFT code: both charges' relaxations, the points of both curves, and the searches for lower electronic states (145 atoms): 328 s on one H100.", "DD-r²SCAN relaxation of the perfect supercell, and band edges in the primitive cell, in our DFT code (144 atoms): 24 s on one H200.", "HISS in our DFT code: both charges' relaxations, the points of both curves, and the searches for lower electronic states (145 atoms): 377 s on one H100.", "HISS relaxation of the perfect supercell, and band edges in the primitive cell, in our DFT code (144 atoms): 34 s on one H200.", "r²SCAN in our DFT code: both charges' relaxations, the points of both curves, and the searches for lower electronic states (145 atoms): 1,189 s on 32 vCPUs (Intel Xeon 6975P-C).", "r²SCAN relaxation of the perfect supercell, and band edges in the primitive cell, in our DFT code (144 atoms): 17 s on 32 vCPUs (AMD EPYC)."]}